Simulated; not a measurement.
{"formula": "BaSeO4", "space_group": "I4_1/a", "property": "band gap under pressure", "method": {"name": "r²SCAN, from cells of slightly less and more volume with the shape and atoms relaxed, at 0 K", "program": "dft", "known_error": "In our tests of r²SCAN on nine mostly stiff crystals without moments, the gap's dE/d ln V was on average 1.0 eV from the measured one and its dE/dP 7 meV per GPa, though a soft crystal's error per GPa can be many times that."}, "notes": ["The remaining notes are on the crystal's structure and ground state.", "The gap in r²SCAN is typically 20 to 30% too narrow, by our tests."], "structure": {"origin_choice": 2, "cell": {"a": 5.418, "c": 12.989}, "sites": [["Ba", "4a", 0, 0.25, 0.125], ["Se", "4b", 0, 0.25, 0.625], ["O", "16f", 0.0879, 0.0135, 0.6956]], "relaxed_in": "r²SCAN", "starting_structure": "a calculated one from the Open Quantum Materials Database"}, "values": {"gap_slope_with_pressure_meV_per_GPa": 53.9, "gap_slope_with_log_volume_eV": -3.58, "least_direct_gap_slope_with_log_volume_eV": -3.56, "hydrostatic_bulk_modulus_GPa": 66.4}, "ground_state": {"method": "r²SCAN", "program": "dft", "energy_above_hull_meV_per_atom": 23, "band_gap_eV": 4.71, "magnetic_order": "none"}, "notes_on_the_results": {"notes": ["With 2% less and more volume (steps of 0.02 in ln V), and the shape and atoms relaxed, the pressure changes by +1.40 and −1.25 GPa, which is a bulk modulus of 66.4 GPa. Each 1% of volume changes a by 0.31% and c by 0.39%.", "The r²SCAN gap changes by +73 meV when squeezed and by −70 meV when stretched, so dE/d ln V is −3.58 eV and dE/dP is 53.9 meV per GPa.", "The least direct gap changes by +72 meV when squeezed and by −70 meV when stretched, so its dE/d ln V is −3.56 eV and its dE/dP is 53.7 meV per GPa.", "The remaining notes are on the crystal's structure and ground state.", "The crystal lies 23 meV per atom above another structure of this formula, a measured one (COD 8102886) in space group Pnma."]}, "run_times": {"this_property": ["r²SCAN relaxation in a fixed cell, 5 runs (12 atoms, 200 k-points): from 7 s (2 steps) to 11 s (4 steps) on 16 vCPUs (AMD EPYC), summing to 43 s.", "r²SCAN single point with band energies, 3 runs (12 atoms, 75 k-points, bands at 26 k-points): 9 to 10 s each on 4 vCPUs (Intel Xeon), summing to 29 s.", "Together these used 13 vCPU-minutes."]}}